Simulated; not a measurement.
{"formula": "CsAgBr2", "space_group": "Cmcm", "property": "band gap", "method": {"name": "HSE06, without phonons or spin–orbit coupling, but for the values that name the coupling", "program": "dft", "known_error": "In our tests on 80 compounds of Cu or Ag, HSE06 missed the measured gap by 0.35 eV on average, and was usually too narrow."}, "notes": ["HSE06's band edges were sought on its k-mesh, at points where the ground state's bands lie at or near their edges, and where its own levels pointed to a narrower gap. So a place that symmetry doesn't fix is usually taken from those bands, and is only rough.", "Coordinates of k are in the reciprocal axes of the conventional cell."], "structure": {"cell": {"a": 4.55, "b": 19.897, "c": 5.836}, "sites": [["Cs", "4c", 0, 0.0842, 0.25], ["Ag", "4c", 0, 0.2999, 0.25], ["Br", "4c", 0, 0.4324, 0.25], ["Br", "4c", 0, 0.7239, 0.25]], "relaxed_in": "r²SCAN+rVV10", "starting_structure": "a measured one from the Crystallography Open Database"}, "values": {"band_gap_eV": 3.32, "gap_type": "indirect", "valence_top_at": "near k = (0.47, 0, 0.5)", "conduction_bottom_at": "Γ", "least_direct_gap_eV": 3.79, "least_direct_gap_at": "Γ", "band_gap_with_spin_orbit_eV": 3.29}, "ground_state": {"method": "r²SCAN+rVV10", "program": "dft", "energy_above_hull_meV_per_atom": 0, "band_gap_eV": 2.52, "magnetic_order": "none"}, "notes_on_the_results": {"notes": ["The gap with spin–orbit coupling is HSE06's, less the 0.03 eV that the coupling takes from the gap in r²SCAN on this structure."]}, "run_times": {"this_property": ["HSE06 single point with band energies (8 atoms, 36 k-points, bands at 3 k-points): 14 s on 16 vCPUs (AMD EPYC).", "r²SCAN single point, 2 runs (8 atoms): 8 s (36 k-points) and 9 s (189 k-points) on 4 vCPUs (AMD EPYC).", "r²SCAN single point with band energies, 2 runs (8 atoms, 36 k-points): 9 s (bands at 11 k-points) and 15 s (bands at 73 k-points) on 4 vCPUs (AMD EPYC).", "r²SCAN+SOC single point with band energies (8 atoms, 36 k-points, with a search for the band edges over many further k-points): 9 s on 16 vCPUs (AMD EPYC).", "Together these used 8.9 vCPU-minutes.", "Of these, the runs added for a study of the band edges with spin–orbit coupling (methods run: r²SCAN, r²SCAN+SOC) used 5.1 vCPU-minutes.", "A calculation may also rest on runs that weren't added for it."]}}